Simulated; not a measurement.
{"formula": "NiIr2Ga3", "space_group": "P-3m1", "property": "electric field gradients and quadrupole couplings", "method": {"name": "r²SCAN", "program": "dft", "known_error": "In our tests on 74 crystals, none a known magnet or with a U, 83 quadrupole couplings lay typically 10% from the measured ones, but small ones can be far off, and in four salts with nearly degenerate d orbitals Fe's Mössbauer splittings were mostly 1.6 to 3 times too large."}, "notes": ["Spin–orbit coupling is left out, which can move the gradients at and beside Ir. In our tests it moved some heavy elements' by next to nothing, and Bi's in Bi₂Se₃ by over half.", "The gradients are those of the magnetic state, whose order, uneven filling of the orbitals or slight distortion can give a site a gradient or an asymmetry that the structure's symmetry forbids. An NQR line leaves out the hyperfine field of that order, which would split it."], "caution": "Some of these results are doubtful; see the notes after them.", "values": {"sites": null}, "structure": {"cell": {"a": 4.225, "c": 10.389}, "sites": [["Ni", "2d", "1/3", "2/3", 0.1712], ["Ir", "1a", 0, 0, 0], ["Ir", "1b", 0, 0, 0.5], ["Ir", "2d", "1/3", "2/3", 0.6692], ["Ga", "2c", 0, 0, 0.2448], ["Ga", "2d", "1/3", "2/3", 0.412], ["Ga", "2d", "1/3", "2/3", 0.9175]], "relaxed_in": "r²SCAN", "starting_structure": "a calculated one from the Alexandria database"}, "ground_state": {"method": "r²SCAN", "program": "dft", "energy_above_hull_meV_per_atom": 57, "magnetic_order": "antiferromagnetic"}, "notes_on_the_results": {"notes": ["The gradients are for atoms at rest. Vzz is the tensor's principal value of largest size, in 10²¹ V/m², and η its asymmetry. C_Q is the size of eQVzz/h, for ¹⁹¹Ir, which has spin 3/2 and Q = +816 mb (Stone, IAEA, INDC(NDS)-0833, 2021). A site's number counts its element's sites in the structure's order. None is given as a value, since a gradient at Ir didn't settle.", "At Ir1, Vzz = −2.41 along c (towards a neighbouring Ga) and η = 0, so ¹⁹¹Ir has C_Q = 47.6 MHz and its NQR line at 23.8 MHz. A coarser mesh of k-points changes it by 14%.", "The gradient at Ir2 didn't settle, since its Vzz of about +0.59 changes by 0.18 on a coarser mesh of k-points.", "At Ir3, Vzz = −0.44 along c (towards a neighbouring Ga) and η = 0, so ¹⁹¹Ir has C_Q = 8.59 MHz and its NQR line at 4.30 MHz.", "By Löwdin's projections, Ir1's d orbitals hold 8.23 electrons, and dxy + dx²−y² − (dxz + dyz)/2 − dz² is −0.03, with z along the axis of Vzz; Ir3's d orbitals hold 8.17 electrons, and dxy + dx²−y² − (dxz + dyz)/2 − dz² is 0.00, with z along the axis of Vzz. These counts move charge from anions to cations, so they compare only between sites with like neighbours, and to about 0.03 electron. A positive imbalance makes Vzz more positive, but uneven p orbitals, which aren't counted, often outweigh it.", "Vzz at other sites: Ni +0.06, Ga1 −1.45, Ga2 +2.33, Ga3 −0.66.", "At another element's site that isn't called unsure, a coarser mesh of k-points may change the gradient by up to a quarter, or by 0.04 × 10²¹ V/m² where it is small.", "The remaining notes are on the crystal's structure and ground state.", "Another structure of this formula, one from Alexandria in space group P4/mmm, lies 20 meV per atom below the crystal.", "Only some starts reach its moments, and DFT often gives such a metal moments that the real one lacks, so this one's may not be real."]}, "run_times": {"this_property": ["r²SCAN single point with electric field gradients, 2 runs (24 atoms, spin-polarised, 800 eV cutoff): 4.0 min (288 k-points) and 11 min (576 k-points) on 16 vCPUs (Intel Xeon).", "r²SCAN single point (24 atoms, 288 k-points, spin-polarised): 77 s on 16 vCPUs (Intel Xeon).", "Together these used 4.4 vCPU-hours."]}}